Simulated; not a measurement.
{"step": "Ru(dmbd)(CO)3* → Ru(CO)3* + dmbd*", "covered_by": "CH3CH(CH2)CH3*, 3 in the cell, or 1.9 a nm²", "abbreviations": {"CH3CH(CH2)CH3": "isobutyl, C4H9", "dmbd": "2,3-dimethylbutadiene, C6H10"}, "face": "RuAl(100)", "about": "Part of a network of reactions for the thermal atomic layer deposition of RuAl on itself. The slab was cut from the crystal at rev-vdW-DF2's lattice (a = 2.993 Å), and is 8.8 Å thick, with its lowest 57% of atoms held and Al outermost. In rev-vdW-DF2 it had the lowest surface energy of 8 endings of 5 low-index faces that aren't polar, each in its smallest cell, at chemical potentials midway between those of the film's equilibria with its two neighbouring solids. In rev-vdW-DF2's tests of this slab with Cl, CO and an adatom, a finer k-mesh than the energies' moved an energy of adsorption by up to 0.02 eV (0.9%), a wider cell (where the site was the same) by 0.02 eV (0.9%), and more held layers by 0.02 eV (1.2%), where the percentages are of those energies' mean size.", "method": "Plane-wave PAW DFT in our DFT code. rev-vdW-DF2 made the structures and vibrations, from starts that learned potentials proposed, and r²SCAN+rVV10, optB88-vdW and RPBE are single points on those structures. optB88-vdW is close kin to rev-vdW-DF2, so their agreement shows little. RPBE has no dispersion, so it binds large fragments too weakly, to the slab and to each other. A star marks what is adsorbed. Energies are electronic, with no zero-point energy unless they say so. PET-MAD ran with D3 dispersion. The slab is Al72Ru54, with its lowest 72 atoms held, in a cell of 1.61 nm² by 30 Å, with a dipole correction. Its k-mesh is 2×2 shifted for structures and 3×3 for energies, which are extrapolated from a Gaussian smearing of 0.2 eV. Each energy had a search for lower electronic states. rev-vdW-DF2's also tested for a magnet, and the other methods have spin only where it found one. In a bond or a structure the slab's atoms are marked (s) and the layer's (l), and z is from the slab's highest atom under the layer alone. Atoms count as bonded within 1.22 times the sum of their covalent radii plus 0.1 Å, and hollows of different stacking aren't told apart. Wavenumbers are with the slab held still, so by the reduced mass the stretch of a bond to one of its atoms is too low, by up to about half where that atom is much the lighter. The layer is held still too, so the stretch of a heavy atom's bond to one of its light atoms can be several times too low. The layer's copies are spectators, and whatever the equation names is added to them. Every structure has that same count, which stay whole on the slab but are arranged anew, and its energy is taken against the layer alone, as its own search arranged it, which needn't be the lowest way. What is added can squeeze the spectators into the rest of a small cell, which can cost more than on a wide face at this coverage. Only a metal atom that is added, bare or in a complex, may bond to spectators, and not if one of its ligands is their like. Any other bond to one counts as another species, and so as another step. Whether such a layer would form, or last at a process's temperature, isn't tested here. Each reactant and product is at its lowest found, in a cell of its own with the whole layer. But Ru(dmbd)(CO)3* was sought by landing the free molecule, so a lower form may lie behind a barrier. A path may pass through such a form, and the values still count from the given one.", "the_layer_alone_in_rev-vdW-DF2": {"copies_by_their_bonds": {"C to 1 Al": 3}}, "search": "The learned potential PET-MAD began 64 scans, tried tops in 96 further arrangements of the spectators, and refined the lowest. DFT tried 3 of its lowest paths, and a lower one may exist. Moves between sites, of the spectators too, are taken to be faster than the step.", "known_errors": ["Against 15 barriers of small molecules on Ru, Rh, Ir and NiAl, derived from measurements (three are those of functionals that match molecular beams, one of them RPBE), the mean absolute error was 0.41 eV (46% of the mean size) in rev-vdW-DF2, 0.50 (55%) in r²SCAN+rVV10, 0.35 (39%) in optB88-vdW and 0.16 (18%) in RPBE. On average rev-vdW-DF2 put the 7 from the gas 0.56 eV (77%) too low, the 5 splittings on the surface 0.29 eV (31%) too low and the 3 recombinations 0.28 eV (22%) too high. In rev-vdW-DF2, 29 differences between them of over 0.2 eV (0.87 on average) were 58% off, and 86% had the right sign. So rev-vdW-DF2 missed our pass mark (0.2 eV and 25%, with differences under 50% off and 85% right in sign). RPBE met it. Trends between faces are barely tested. No measured case had a halogen, a precursor or a large ligand, or was on Mo or a silicide.", "In all 26 whole reactions that were checked against tabulated enthalpies (of metal halides, carbonyls and RuO₄), all four methods put the way from the gaseous precursor to the film too far uphill, by a mean 1.6 to 1.9 eV a molecule (47% to 57% of the mean size). Their spread doesn't show this error, and how it's shared among the steps is unknown.", "That check is of clean faces. Among spectators only two values were checked, water's binding among O on Ru and CO's barrier to burning among O on Rh (with 0.44 of a layer, against the measured 0.5), and the mean absolute error was 0.18 eV (20% of the mean size) in rev-vdW-DF2, 0.33 (37%) in r²SCAN+rVV10, 0.18 (21%) in optB88-vdW and 0.27 (30%) in RPBE. These are too few for a pass.", "A lower arrangement may exist. A fragment that is no step's reactant has seldom had such a start.", "Of 161 random states and tops on covered faces, a search twice as long from another seed found one lower by over 0.1 eV for 29 (18%), by 1.12 eV at most, and only a higher one for 25. It found one for 1 of the 2 that had none.", "In 14 random cases with no spin in the narrower cells, VASP's r²SCAN+rVV10 gave the saddles' heights over their two ends within 0.008 eV of this program's on average (1.0% of their mean size), and 0.04 eV at worst."], "outcome": "The top is a saddle that was converged on DFT's forces, with a negative curvature along its mode. DFT relaxations from its two sides gave the structures before and after it. Those could stop at 0.05 eV/Å, so either may be a shelf and no true minimum. It's the highest point of a path of several stages, not all of which DFT followed. The reactants are still whole on both sides of this saddle, so it only changes how they're bound. A further search went on from there towards the products, and its top lies 0.50 eV lower in rev-vdW-DF2, though that is no converged saddle.", "top_above_the_reactants_eV": {"covered": {"rev-vdW-DF2": 0.43, "r²SCAN+rVV10": 0.42, "optB88-vdW": 0.41, "RPBE": 0.27, "range": "0.16 eV, 42% of their mean size (0.02 eV without RPBE)"}, "clean": {"r²SCAN+rVV10": 0.56, "RPBE": 0.41}}, "top_above_the_free_molecule_eV": {"covered": {"rev-vdW-DF2": -1.03, "r²SCAN+rVV10": -1.0, "optB88-vdW": -1.33, "RPBE": 0.69, "range": "2.02 eV, 200% of their mean size (0.33 eV without RPBE)", "signs": "differ, but only by RPBE's"}, "clean": {"r²SCAN+rVV10": -0.82, "optB88-vdW": -1.06, "RPBE": 0.55}}, "rise_of_the_top_from_the_clean_face_eV": {"r²SCAN+rVV10": -0.18, "optB88-vdW": -0.27, "RPBE": 0.14, "signs": "differ, but only by RPBE's"}, "rates": {"about": "By transition-state theory, at kT/h over the highest in free energy of the top and the two sides, with no tunnelling, diffusion or count of equivalent paths. Where two fragments meet, a constant is per site, and is to be multiplied by both coverages. The adsorbate's atoms vibrate harmonically on a rigid slab, with imaginary modes and those under 50 cm⁻¹ raised to that, which understates the entropy of what is loosely bound. They leave out the layer's own vibrations and the entropy of its arrangements. The products apart have no energy here, so no rise to them is counted.", "°C": [200, 300, 400], "forward": {"rev-vdW-DF2_zero_point_change_to_the_top_eV": -0.05, "rev-vdW-DF2_prefactor_over_the_top_at_300_°C_per_s": "1.0e+13", "log10_rate_constant_per_s": {"rev-vdW-DF2": [8.9, 9.7, 10.2], "r²SCAN+rVV10": [9.0, 9.8, 10.3], "optB88-vdW": [9.1, 9.9, 10.4], "RPBE": [10.6, 11.0, 11.4], "range": [1.7, 1.3, 1.2], "range_without_RPBE": [0.2, 0.2, 0.2]}}, "from_the_gas": {"about": "Of an ideal gas that is trapped at every collision, and then either leaves or takes this step, on 15 sites a nm². It assumes a free way to where the path begins, which may be a ready hole in the layer, so the real chance may be orders of magnitude lower.", "collisions_per_site_and_s_at_10_Pa": [4900.0, 4500.0, 4100.0], "log10_chance_per_collision_if_the_way_in_is_free": {"rev-vdW-DF2": [0.0, 0.0, 0.0], "r²SCAN+rVV10": [0.0, 0.0, -0.1], "optB88-vdW": [0.0, 0.0, 0.0], "RPBE": [-14.1, -12.8, -11.8], "range": [14.1, 12.8, 11.8], "range_without_RPBE": [0.0, 0.0, 0.1]}}}, "in_rev-vdW-DF2": {"apart": {"Ru(dmbd)(CO)3*": "Ru to 1 Al; C to 1 Al (×2); O to 1 Al (×2)"}, "along_the_path": {"before": {"eV_against_the_top_on_the_structures_mesh": -0.21, "parting_Ru1–C11_Å": 2.21, "bonded": "O to 1 Al (×2); C to 1 Al"}, "top": {"eV_against_the_top_on_the_structures_mesh": 0.0, "parting_Ru1–C11_Å": 2.2, "bonded": "C to 1 Al (×2); O to 1 Al (×2)"}, "after": {"eV_against_the_top_on_the_structures_mesh": -0.56, "parting_Ru1–C11_Å": 2.3, "bonded": "Ru to 1 Al; C to 1 Al; O to 1 Al (×2)"}}, "at_the_top": {"bonds_to_the_slab_Å": {"C2–Al(s)": [2.23], "O19–Al(s)": [2.13], "C22–Al(s)": [2.04], "O23–Al(s)": [1.95]}, "own_bonds_Å": {"Ru1–C5": 2.25, "C2–C5": 1.49, "C5–C6": 1.51, "Ru1–C10": 2.21, "C5–C10": 1.42, "Ru1–C11": 2.2, "C10–C11": 1.44, "C10–C14": 1.51, "Ru1–C18": 1.87, "C18–O19": 1.2, "Ru1–C20": 1.87, "C20–O21": 1.16, "Ru1–C22": 2.04, "C22–O23": 1.27}, "bader_charge_e": -1.89, "bader_charges_e": {"Ru1": 0.8, "C2": -0.55, "C5": -0.11, "C6": 0.04, "C10": -0.07, "C11": -0.17, "C14": 0.04, "C18": 0.72, "O19": -1.3, "C20": 0.93, "O21": -1.12, "C22": 0.11, "O23": -1.29}, "work_function_eV": {"the_layer_alone": 3.75, "with_it": 3.83}, "wavenumbers_cm-1": "98i 45 49 54 66 75 87 100 118 144 161 162 173 181 197 254 304 327 367 378 399 416 422 433 451 458 488 500 509 517 546 563 607 672 707 760 858 894 936 972 986 1011 1021 1052 1171 1207 1298 1335 1357 1366 1374 1409 1425 1428 1444 1451 1466 1711 1970 2848 2923 2930 2972 2998 3001 3022 3027 3033 3100", "to_the_nearest_spectators_Å": ["H13–H(l) 2.37", "H8–H(l) 2.48", "H9–H(l) 2.52"], "structure_Å": "Ru1 0.00 0.00 3.00; C2 1.92 -1.63 2.13; H3 2.13 -2.64 1.73; H4 2.86 -1.07 2.23; C5 1.24 -1.82 3.45; C6 0.68 -3.20 3.72; H7 -0.14 -3.19 4.45; H8 1.47 -3.87 4.09; H9 0.29 -3.65 2.79; C10 1.41 -0.86 4.48; C11 1.87 0.45 4.07; H12 1.88 1.23 4.83; H13 2.64 0.56 3.31; C14 1.01 -1.12 5.91; H15 0.79 -0.18 6.43; H16 1.86 -1.60 6.44; H17 0.14 -1.78 6.00; C18 -1.53 -0.84 2.32; O19 -2.51 -1.36 1.89; C20 -0.94 1.33 3.91; O21 -1.52 2.13 4.53; C22 0.30 1.41 1.56; O23 1.11 2.39 1.67; Al(s) 1.54 -1.31 -0.04; Al(s) -2.68 -1.38 -0.23; Al(s) -0.52 0.81 -0.21; Al(s) 1.54 2.85 -0.18; H(l) 4.88 0.36 2.54; H(l) 2.90 -5.88 3.83; H(l) -1.92 -4.80 2.37"}}, "notes": ["Ru(dmbd)(CO)3* is bound differently on the clean face (Ru to 1 Al; C to 1 Al; O to 1 Al (×2)), so the two faces' values are of unlike states.", "On the clean face, the reactants are still whole on both sides of the saddle, so it only changes how they're bound.", "In RPBE the reactant lies above the free molecule at this structure, so barriers and rates from that state mean little there."], "doubts": ["The barrier to getting through the layer from the gas has no estimate here, and may be what limits this step."], "run_times": ["a search for a fragment's layers with the learned potential PET-MAD (269 atoms): 10,760 s on 16 vCPUs (AMD EPYC).", "anneals by molecular dynamics, and relaxations with a learned potential, and not DFT (165 atoms): 103 s on one shared H100.", "relaxations with a learned potential, and not DFT (165 atoms): 2 s on one shared H100.", "rev-vdW-DF2 relaxation of a slab in our DFT code, 4 runs (165 atoms): 365 to 1,271 s each on 16 vCPUs (AMD EPYC, Intel Xeon).", "rev-vdW-DF2 single point on a slab in our DFT code, with a search for lower electronic states, 4 runs (165 to 188 atoms): 59 to 500 s each on 16 vCPUs (AMD EPYC, Intel Xeon).", "a search for a fragment's poses with the learned potential PET-MAD (149 atoms): 1,416 s on 16 vCPUs (AMD EPYC).", "a search for a step's saddles with the learned potential PET-MAD, 3 runs (149 to 188 atoms): 7,654 to 11,945 s each on 16 vCPUs (AMD EPYC, Intel Xeon).", "a search for a fragment's poses among spectators with the learned potential PET-MAD (188 atoms): 742 s on 16 vCPUs (AMD EPYC).", "rev-vdW-DF2 search for a saddle and its ends in our DFT code, with the learned potential PET-MAD choosing the steps, 2 runs (188 atoms): 9,600 to 19,664 s each on 16 vCPUs (Intel Xeon).", "r²SCAN+rVV10 single point on a slab in our DFT code, with a search for lower electronic states, 2 runs (165 to 188 atoms): 308 to 549 s each on 16 vCPUs (AMD EPYC, Intel Xeon).", "optB88-vdW single point on a slab in our DFT code, with a search for lower electronic states, 2 runs (165 to 188 atoms): 137 to 205 s each on 16 vCPUs (AMD EPYC, Intel Xeon).", "RPBE single point on a slab in our DFT code, with a search for lower electronic states, 2 runs (165 to 188 atoms): 91 to 183 s each on 16 vCPUs (AMD EPYC, Intel Xeon).", "rev-vdW-DF2 force constants of an adsorbate by finite differences in our DFT code, 4 runs (188 atoms): 1,827 to 4,009 s each on 16 vCPUs (Intel Xeon)."]}